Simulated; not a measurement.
{"molecule": "NiHBr", "what": "The cross section and rate for the ionisation of bromohydridonickel by electrons, with its polarisability, in the gas", "formula": "HBrNi", "about": "Each species is calculated as one molecule in vacuum, in its lowest form found. Molecules are chosen to fill series, and some have never been made.", "series": ["The ions of MHBr, in the gas", "The ions of NiBrX, in the gas", "The ions of NiHX, in the gas", "The ions of NiH₂₋ₙBrₙ, in the gas"], "method": {"structure": "The lowest form found of the neutral, a triplet, from starts that the learned potential OrbMol-v2 proposed. It was relaxed in ωB97X-D3(BJ), in PySCF.", "cross_section": "The binary-encounter-Bethe (BEB) model of Kim and Rudd (Phys. Rev. A 50, 3954), a formula with no fitted constant, on the binding and kinetic energies of Hartree–Fock orbitals from PySCF 2.15.1. Those are in def2-TZVP. The level with the largest share (92%) of the orbital that ωB97X-D3(BJ)'s ion lacks is moved to ωB97M-V's vertical ionisation energy, as is any that lies above that, and the others keep Hartree–Fock's energies, which are often too deep. The rates depend strongly on those levels, so they're rougher than the peak. It's the total over all the ions that a collision gives, but leaves out excitation followed by autoionisation. Orbitals of like energies are listed together. Atoms beyond Ne have that basis uncontracted, and SBKJC core potentials, after Huo and Kim (Chem. Phys. Lett. 319, 576). Ionisation from those cores is left out.", "on_G₀W₀'s_levels": "The same sum, on ωB97X-D3(BJ)'s orbitals in that basis, with their binding energies from PySCF's G₀W₀ (density-fitted, by analytic continuation), and with no level moved. Each estimates a band of the photoelectron spectrum, without spin–orbit coupling, though beyond about 20 eV a real band often breaks up into satellites. Levels that DFT puts deeper than 40 eV only keep DFT's energies, and are marked so. A level's make-up is Löwdin's, in the free atoms' orbitals. Each spin has levels of its own, which only roughly stand for the ion's multiplets.", "dipole_and_polarisability": "ωB97M-V without its VV10 term, in PySCF, with all electrons in x2c-TZVPPall and diffuse functions. The polarisability is the electronic part alone, from the dipole in small static fields."}, "checks_against_measurements": ["On 1 measured peak cross section of a transition metal's compound, BEB on Hartree–Fock's levels is off by 0.30 Å² (2.0%), but that is too few to judge. BEB on G₀W₀'s levels is off by 9.7%.", "The rates, and the cross sections away from the peak, aren't checked.", "On 23 measured first photoelectron bands of transition metals' compounds (mostly closed shells), G₀W₀ is off by a mean of 0.25 eV (2.6%) and at most 0.7 eV, which passes the limit of 5% that was set beforehand. Their deeper levels aren't checked.", "On 16 measured polarisabilities (of hydrides, halides, three metallocenes and OsO4), ωB97M-V is off by a mean of 0.31 Å³ (3.6%), which passes the limit of 6% that was set beforehand, as do its trends. It had no case like this one, so this counts as unchecked."], "vertical_ionisation_energy_eV": {"ωB97M-V": 10.3, "PBE0-D3(BJ)": 10.28, "r²SCAN-D4": 10.2, "B2GP-PLYP-D3(BJ)": 10.4, "CCSD(T)": 10.37}, "Hartree–Fock_orbitals_[binding_eV,kinetic_eV,electrons]": [[10.9, 21.1, 3, "moved to the ionisation energy"], [11.1, 17.8, 1], [11.3, 18.0, 1], [11.8, 22.6, 1], [12.9, 25.1, 1], [13.3, 28.4, 1], [18.6, 235.1, 3], [20.6, 244.2, 3], [22.0, 244.8, 2], [27.2, 14.9, 1], [27.3, 17.9, 1], [87.7, 125.9, 3], [94.7, 127.6, 3], [134.3, 66.3, 1], [140.2, 66.9, 1]], "BEB_cross_section_Å²": {"12 eV": 0.522, "15 eV": 1.89, "20 eV": 3.79, "30 eV": 6.03, "50 eV": 7.57, "70 eV": 7.73, "100 eV": 7.35, "200 eV": 5.82, "500 eV": 3.54, "1000 eV": 2.21}, "its_peak": {"eV": 64, "Å²": 7.75}, "BEB_rate_coefficient_for_Maxwellian_electrons_m³_per_s": {"kT = 2 eV": {"value": 2.8e-16, "with_the_methods'_highest_and_lowest_ionisation_energies": [2.7e-16, 3e-16]}, "kT = 3 eV": {"value": 2.3e-15, "with_the_methods'_highest_and_lowest_ionisation_energies": [2.2e-15, 2.3e-15]}, "kT = 5 eV": {"value": 1.4e-14, "with_the_methods'_highest_and_lowest_ionisation_energies": [1.3e-14, 1.4e-14]}, "kT = 10 eV": {"value": 6.3e-14, "with_the_methods'_highest_and_lowest_ionisation_energies": [6.2e-14, 6.4e-14]}}, "on_G₀W₀'s_levels": {"G₀W₀_levels_[binding_eV,kinetic_eV,electrons,make-up]": [[10.4, 32.4, 1, "94% Br 4p"], [10.6, 19.4, 1, "89% Br 4p"], [10.6, 28.6, 2, "91% Br 4p"], [11.1, 21.3, 1, "57% Br 4p, 37% H 1s"], [11.3, 48.6, 1, "66% Br 4p"], [12.2, 55.9, 1, "35% Br 4p, 32% Ni 4s"], [12.2, 113.0, 1, "45% Ni 3d, 29% H 1s"], [13.0, 239.1, 1, "100% Ni 3d"], [13.5, 219.7, 1, "92% Ni 3d"], [13.7, 162.8, 1, "69% Ni 3d"], [14.4, 237.9, 2, "97% Ni 3d"], [14.7, 234.4, 1, "97% Ni 3d"], [15.5, 224.1, 2, "92% Ni 3d"], [23.4, 14.8, 2, "94% Br 4s"], [75.9, 125.5, 3, "100% Ni 3p", "DFT's"], [78.7, 126.6, 3, "100% Ni 3p", "DFT's"], [116.9, 66.0, 1, "99% Ni 3s", "DFT's"], [119.5, 66.4, 1, "99% Ni 3s", "DFT's"]], "BEB_cross_section_Å²": {"12 eV": 0.462, "15 eV": 1.71, "20 eV": 3.56, "30 eV": 5.86, "50 eV": 7.61, "70 eV": 7.95, "100 eV": 7.78, "200 eV": 6.45, "500 eV": 4.07, "1000 eV": 2.58}, "its_peak": {"eV": 73, "Å²": 7.96}, "BEB_rate_coefficient_for_Maxwellian_electrons_m³_per_s": {"kT = 2 eV": 2.5e-16, "kT = 3 eV": 2.1e-15, "kT = 5 eV": 1.3e-14, "kT = 10 eV": 6.1e-14}, "agreement": "Its first level, at 10.43 eV, is within 1% of ωB97M-V's vertical ionisation energy without its spin–orbit shift. Its peak is 3% above that on Hartree–Fock's levels, and its rate at kT = 3 eV is 8% below theirs."}, "in_ωB97M-V": {"dipole_moment_D": 2.32, "mean_polarisability_Å³": 7.85}, "atoms_in_ωB97X-D3(BJ)_Å": "Ni 0.000 0.000 0.000; H 1.474 0.250 0.233; Br -1.936 0.555 -1.014", "run_times": ["ωB97X-D3(BJ) relaxations of a neutral species, with its vibrations, and its single points in four functionals and with spin–orbit coupling, and its ions at that structure, its Hartree–Fock orbitals and its dipole in small fields, in PySCF (3 atoms): 947 s on 4 vCPUs (AMD EPYC).", "ωB97X-D3(BJ) single points of a neutral and its cation, with the neutral's Hartree–Fock orbitals and G0W0 levels, in PySCF (3 atoms): 65 s on 4 vCPUs (Intel Xeon)."]}